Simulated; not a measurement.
{"formula": "PtO2", "space_group": "P6_3mc", "property": "point defect", "of": {"defect": "S on O's site", "site": ["O", "2b", "1/3", "2/3", 0.387]}, "method": {"name": "HSE06 supercell at one k-point, with the atoms held where r²SCAN+rVV10 left them after a search in PBEsol, and corrected for its size", "program": "VASP 6.6.1, with our DFT code for the band gap and the permittivities, and pydefect 0.10.1 for the correction"}, "notes": ["Charges from +2 to −2 were calculated, in a supercell of 72 atoms whose images lie 10.3 Å apart. There, at one mean-value k-point, away from Γ, VASP relaxed 15 defect structures with PBEsol, and then, with r²SCAN+rVV10, the best at each charge that the defect held. A relaxation stops, often at its first step in the second functional, once it is predicted to gain under 4 meV more in the first or 8 meV in the second, and that gain is counted. One that runs out of steps may have up to 50 meV left. The size correction (after Kumagai and Oba) uses a static permittivity of 3.7 to 12.9 by axis. Of two sites it is on the one that is lowest at a charge of 0, by 0.01 eV in PBEsol. Its other charges were started only there, and on another site its levels may differ.", "An electron that might trap itself beside it wasn't sought. Only the nearest neighbours are listed, so longer bonds may be left out.", "In such a compound of Pt, HSE06's gap may be too wide as well as too narrow, and the levels' depths err with it.", "The remaining notes are on the crystal's structure and ground state.", "In our tests on compounds of Rh, Ir, Pd, Pt or Au with oxygen or a halogen, the gap in r²SCAN+rVV10 was typically 30 to 50% narrower than HSE06's, which may itself be too wide."], "values": {"host_band_gap_eV": 3.04, "stable_charges": [0], "transition_levels": []}, "structure": {"cell": {"a": 3.118, "c": 8.246}, "sites": [["Pt", "2b", "1/3", "2/3", 0], ["O", "2a", 0, 0, 0.1133], ["O", "2b", "1/3", "2/3", 0.387]], "relaxed_in": "r²SCAN+rVV10", "starting_structure": "a calculated one from the Materials Project"}, "ground_state": {"method": "r²SCAN+rVV10", "program": "our DFT code", "energy_above_hull_meV_per_atom": 73, "magnetic_order": "none"}, "notes_on_the_results": {"notes": ["VASP then ran HSE06 on one of the defect's structures and on the perfect cell, with the atoms held. Those are the states that were stable in r²SCAN or might become so, and the hybrid hasn't tested any other charge. The valence-band top is the perfect cell's highest level, moved by r²SCAN's step from its k-point to the true top, and the gap of 3.0 eV is HSE06's by our DFT code. These values leave out spin–orbit coupling, which widens the ground state's gap by 0.02 eV.", "The defect is neutral at every Fermi level, with no level found in the gap. No positive state was found to be stable in the gap. No negative state was found to be stable in the gap.", "Counting from the valence-band top, the study from r²SCAN+rVV10's energies, in the same gap, has no level in the gap.", "At a charge of 0, it has 3 Pt at 2.24 Å and 3 O at 2.67 Å, where O had 3 Pt at 2.03 Å, and lies 0.3 Å off the site.", "The remaining notes are on the crystal's structure and ground state.", "The crystal lies 73 meV per atom above another structure of this formula, a measured one (COD 1530633) in space group Pnnm."], "on_the_method": {"known_error": "This sort of defect wasn't checked systematically, but donors' levels deeper than 0.1 eV were 0.3 eV from measured ones on average, and anion vacancies' 0.5 eV."}}, "run_times": {"this_property": ["Our DFT code, r²SCAN single point, 2 runs (6 atoms): 5 s (192 k-points) and 7 s (720 k-points) on 4 vCPUs (AMD EPYC).", "Our DFT code, r²SCAN single point with band energies, 3 runs (6 atoms, 192 k-points): from 6 s (bands at 30 k-points) to 8 s (bands at 89 k-points) on 4 vCPUs (AMD EPYC), summing to 20 s.", "Our DFT code, HSE06 single point with band energies (6 atoms, 192 k-points, bands at 5 k-points): 35 s on 16 vCPUs (Intel Xeon).", "Our DFT code, r²SCAN single point with band energies (6 atoms, 324 k-points, bands at 4 k-points): 9 s on 4 vCPUs (Intel Xeon).", "Our DFT code, r²SCAN DFPT Γ-point phonons, permittivity and Born charges with their ground state (6 atoms, 324 k-points, further k-points of its own for the field's response): 71 s on 4 vCPUs (Intel Xeon).", "pydefect, finite-size charge corrections, 11 runs: 2 to 3 s each on 4 vCPUs (AMD EPYC), summing to 27 s.", "Its runs, timed or not, include those on the perfect crystal, and the semilocal search for the defect's structures."]}}